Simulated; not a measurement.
{"formula": "Y2CuGa12", "space_group": "P4/nbm", "property": "electric field gradients and quadrupole couplings", "method": {"name": "r²SCAN", "program": "dft", "known_error": "In our tests on 74 crystals, 83 quadrupole couplings of various elements lay typically 10% from the measured ones, and within 25% four times in five, though small ones can be far off."}, "notes": ["The gradients are for atoms at rest. Vzz is the tensor's principal value of largest size. A coupling is the size of eQVzz/h, for the isotope's tabulated quadrupole moment Q (Stone, IAEA, INDC(NDS)-0833, 2021). A site's number counts its element's sites in the structure's order."], "caution": "Some of these results are doubtful; see the notes after them.", "structure": {"origin_choice": 2, "cell": {"a": 6.055, "c": 14.968}, "sites": [["Y", "4h", 0.75, 0.25, 0.2447], ["Cu", "2c", 0.75, 0.25, 0], ["Ga", "4g", 0.25, 0.25, 0.182], ["Ga", "4g", 0.25, 0.25, 0.343], ["Ga", "8m", 0.0004, 0.9996, 0.0865], ["Ga", "8m", 0.082, 0.918, 0.571]], "relaxed_in": "r²SCAN", "starting_structure": "a calculated one from the Alexandria database"}, "values": {"sites": {"Y": {"Vzz_1e21_V_per_m2": 1.4, "asymmetry": 0.8}, "Cu": {"Vzz_1e21_V_per_m2": 1.61, "asymmetry": 0.0, "Vzz_axis": "along c", "isotope": "63Cu", "quadrupole_coupling_size_MHz": 8.59, "highest_NQR_line_MHz": 4.29}, "Ga1": {"Vzz_1e21_V_per_m2": -2.9, "asymmetry": 0.0, "isotope": "69Ga", "quadrupole_coupling_size_MHz": 12.0, "highest_NQR_line_MHz": 6.0}, "Ga2": {"Vzz_1e21_V_per_m2": -0.96, "asymmetry": 0.0, "isotope": "69Ga", "quadrupole_coupling_size_MHz": 3.97, "highest_NQR_line_MHz": 1.99}, "Ga3": {"Vzz_1e21_V_per_m2": 5.5, "asymmetry": 0.69, "isotope": "69Ga", "quadrupole_coupling_size_MHz": 22.8, "highest_NQR_line_MHz": 12.3}, "Ga4": {"Vzz_1e21_V_per_m2": -8.36, "asymmetry": 0.51, "isotope": "69Ga", "quadrupole_coupling_size_MHz": 34.6, "highest_NQR_line_MHz": 18.0}}}, "ground_state": {"method": "r²SCAN", "program": "dft", "energy_above_hull_meV_per_atom": 2, "magnetic_order": "none"}, "notes_on_the_results": {"notes": ["At Cu, a coarser mesh of k-points changes the gradient by 7%.", "By Löwdin's projections, Cu's d orbitals hold 9.68 electrons, and dxy + dx²−y² − (dxz + dyz)/2 − dz² is −0.01, with z along the axis of Vzz. These counts move charge from anions to cations, so they compare only between sites with like neighbours, and to about 0.03 electron. A positive imbalance makes Vzz more positive, but uneven p orbitals, which aren't counted, often outweigh it.", "At Y, Ga1, Ga2, Ga3 and Ga4, a coarser mesh of k-points may change the gradient by up to a quarter, or by 0.04 × 10²¹ V/m² where it is small.", "Where the asymmetry is near 1, Vzz's sign and axis say little."]}, "run_times": {"this_property": ["r²SCAN single point with electric field gradients, 2 runs (30 atoms): 23 s (100 k-points) and 39 s (196 k-points) on 16 vCPUs (Intel Xeon).", "r²SCAN single point (30 atoms, 192 k-points): 49 s on 16 vCPUs (Intel Xeon).", "Together these used 30 vCPU-minutes."]}}